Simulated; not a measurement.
{"formula": "CuMoO4", "space_group": "P-1", "property": "magnetic ground state among collinear orders", "method": {"name": "r²SCAN", "program": "dft", "known_error": "On insulators without a U in our tests, it told rightly whether a magnet has a net moment or is an antiferromagnet in 124 of 135, missed measured ordered moments by 0.4 μB on average, and gave an order to 9 of 22 that really have none."}, "notes": ["The moments are spins alone, and a site's is that within a sphere whose radius is about 0.4 of its atom's shortest bond.", "A label such as O2 counts that element's sites, in the structure's order."], "caution": "Some of these results are doubtful; see the notes after them.", "values": {"magnetic_order": "antiferromagnetic", "kind_of_order_is_decided_in_this_method": true, "net_moment_μB_per_formula_unit": 0.0, "site_moments_μB": {"Cu": [0.65, -0.65], "O2": [0.04, -0.04], "O4": [0.06, -0.06]}, "list_of_orders": [{"order": "spins opposed in none of the Cu–Cu pairs at 2.95 Å, all at 3.07 Å and 1/3 at 4.74 Å", "energy_meV_per_magnetic_atom": -21}, {"order": "the ground state's order (spins opposed in all of the Cu–Cu pairs at 2.95 Å, none at 3.07 Å and 2/3 at 4.74 Å)", "energy_meV_per_magnetic_atom": -21}, {"order": "spins opposed in none of the Cu–Cu pairs at 2.95 Å, none at 3.07 Å and 2/3 at 4.74 Å", "energy_meV_per_magnetic_atom": -19.4}, {"order": "spins opposed in all of the Cu–Cu pairs at 2.95 Å, all at 3.07 Å and 1/3 at 4.74 Å", "energy_meV_per_magnetic_atom": -17.7}, {"order": "parallel spins", "energy_meV_per_magnetic_atom": 0}]}, "structure": {"cell": {"a": 4.743, "b": 4.86, "c": 5.881, "alpha": 88.53, "beta": 80.57, "gamma": 86.95}, "sites": [["Cu", "2i", 0.011, 0.2476, 0.3465], ["Mo", "2i", 0.464, 0.2565, 0.8247], ["O", "2i", 0.2337, 0.9027, 0.3795], ["O", "2i", 0.2482, 0.4317, 0.6466], ["O", "2i", 0.2807, 0.9543, 0.9085], ["O", "2i", 0.2885, 0.4261, 0.1225]], "relaxed_in": "r²SCAN", "starting_structure": "a measured one from the Crystallography Open Database"}, "ground_state": {"method": "r²SCAN", "program": "dft", "energy_above_hull_meV_per_atom": 0}, "notes_on_the_results": {"notes": ["By their coarse meshes of k-points, the list's energies can be several meV off.", "Spins are opposed in all of the Cu–Cu pairs at 2.97 Å and in none at 3.07 Å. The spins form alternating (1 −1 2) layers, 2.3 Å apart.", "This is the lowest state found from 18 collinear starts. The list's distances and energies, per Cu, are from rougher runs with fewer k-points, on the structure relaxed from parallel spins. With the two compared states relaxed and with the full k-points, this state lies 22 meV per Cu below parallel spins. The order that is lowest in the list has no final run to set against this one, so the pattern of the opposed spins is in doubt. The list leaves out further states, from −11.3 up.", "By our own fit to the orders' energies, the couplings compete. So a non-collinear order, which this search leaves out, may be lower.", "Without a U, the gap in r²SCAN of a compound with moments on an open d shell can be several times too narrow."]}}